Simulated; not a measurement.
{"formula": "Mg5Au4Zn", "space_group": "P4/mmm", "property": "relaxed structure and formation energy", "method": {"name": "r²SCAN", "program": "dft", "known_error": "On alloys and other crystals with few anions or none in our tests, it missed measured formation enthalpies by 0.05 eV per atom and volumes by 1.5% on average. Its competing phases and elements may have used any of our builds. Put on one zero, their energies agreed within 0.13 meV per atom in nine of ten, but about one magnetic run in fifty ended in another state."}, "notes": ["A learned potential took the relaxation's first steps, and DFT finished it. No distortion of lower symmetry was looked for, except any that an order of spins or orbitals brings, so the crystal may be unstable against one.", "The values with spin–orbit coupling rest on a further run, with no atom moved. All the others leave it out.", "The hull is built from a list of measured and predicted phases of these elements, in the same method. Most of those were relaxed by a learned potential and then loosely by DFT, which in a few left the potential's cell as it was.", "In our tests the cohesive energies of 22 transition metals missed by 0.4 eV per atom on average, and a compound carries its elements' errors in proportion.", "The states at the Fermi level are averaged over about 0.1 eV.", "A label such as Mg1 counts that element's sites, in the structure's order.", "The formation energy is relative to hcp Mg, fcc Au and hcp Zn.", "Our list of phases has no other structure of this formula, so none was compared."], "structure": {"cell": {"a": 3.298, "c": 16.052}, "sites": [["Mg", "1a", 0, 0, 0], ["Mg", "2g", 0, 0, 0.2004], ["Mg", "2g", 0, 0, 0.3983], ["Au", "2h", 0.5, 0.5, 0.1009], ["Au", "2h", 0.5, 0.5, 0.3025], ["Zn", "1d", 0.5, 0.5, 0.5]], "relaxed_in": "r²SCAN", "before_relaxation": {"source": "a calculated one from the Alexandria database", "space_group": "P4/mmm", "cell": {"a": 3.339, "c": 16.224}, "sites": [["Mg", "1a", 0, 0, 0], ["Mg", "2g", 0, 0, 0.1979], ["Mg", "2g", 0, 0, 0.3944], ["Au", "2h", 0.5, 0.5, 0.0996], ["Au", "2h", 0.5, 0.5, 0.2996], ["Zn", "1d", 0.5, 0.5, 0.5]]}}, "values": {"formation_energy_eV_per_atom": -0.507, "energy_above_hull_meV_per_atom": 23, "cohesive_energy_eV_per_atom": 2.88, "band_gap_eV": 0.0, "states_at_fermi_level_per_eV_per_atom": 0.26, "unenhanced_sommerfeld_coefficient_mJ_per_K2_per_mol_of_atoms": 0.62, "density_g_per_cm3": 9.27, "volume_Å3_per_atom": 17.46, "magnetic_order": "none", "formation_energy_with_spin_orbit_eV_per_atom": -0.513, "band_gap_with_spin_orbit_eV": 0.0, "states_at_fermi_level_with_spin_orbit_per_eV_per_atom": 0.27, "dimensions_of_bonding": 3, "is_polar": false, "nearest_neighbours_Å": {"Mg–Au": 2.79, "Mg–Zn": 2.85}, "neighbours": {"Mg1": "8 Au at 2.84 Å and 6 Mg (2 at 3.22 and 4 at 3.30 Å)", "Mg2": "8 Au (4 at 2.83 and 4 at 2.85 Å) and 6 Mg (1 at 3.18, 1 at 3.22 and 4 at 3.30 Å)", "Mg3": "4 Au at 2.79 Å, 4 Zn at 2.85 Å and 6 Mg (1 at 3.18, 1 at 3.26 and 4 at 3.30 Å)", "Au1": "8 Mg (4 at 2.83 and 4 at 2.84 Å) and 6 Au (2 at 3.24 and 4 at 3.30 Å)", "Au2": "8 Mg (4 at 2.79 and 4 at 2.85 Å), 1 Zn at 3.17 Å and 5 Au (1 at 3.24 and 4 at 3.30 Å)", "Zn": "8 Mg at 2.85 Å, 2 Au at 3.17 Å and 4 Zn at 3.30 Å"}, "lowest_mixture_of_other_formulas": [{"formula": "MgAu", "space_group": "Pm-3m", "share_of_atoms": 0.533, "formation_energy_eV_per_atom": -0.61, "structure_is_from": "the Materials Project"}, {"formula": "Mg5Au3", "space_group": "I4/mcm", "share_of_atoms": 0.267, "formation_energy_eV_per_atom": -0.542, "structure_is_from": "Alexandria"}, {"formula": "Mg2AuZn3", "space_group": "R-3m", "share_of_atoms": 0.2, "formation_energy_eV_per_atom": -0.299, "structure_is_by_analogy": true}], "energy_above_that_mixture_meV_per_atom": 23}, "notes_on_the_results": {"notes": ["The relaxed crystal is itself among the listed phases, one from Alexandria.", "No lower state came from starting with parallel spins."]}, "run_times": {"relaxation_and_ground_state": ["The learned potential PET-MAD, first guess at the structure, which DFT may not use (10 atoms): 16 s on 4 vCPUs (AMD EPYC).", "r²SCAN single point, 5 runs (10 atoms): from 10 s (256 k-points, light settings) to 18 s (484 k-points) on 4 vCPUs (AMD EPYC), summing to 71 s.", "r²SCAN relaxation (10 atoms, 256 k-points, 4 steps): 8 s on 16 vCPUs (AMD EPYC).", "r²SCAN single point with band energies (10 atoms, 288 k-points, bands at 141 k-points): 11 s on 16 vCPUs (AMD EPYC).", "r²SCAN single point with density of states (10 atoms, 98 k-points, 784-point k-mesh for the density of states): 19 s on 4 vCPUs (AMD EPYC).", "r²SCAN+SOC single point with density of states (10 atoms, 98 k-points, 784-point k-mesh for the density of states): 23 s on 16 vCPUs (AMD EPYC).", "Together these used 18 vCPU-minutes."]}}